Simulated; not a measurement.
{"series": "Ir(CF3C(O)CC(CF3)O)*, on the clean faces of conductors", "what_changes": "the face", "about": "These values are gathered from the members' own records, and the series may have further members that aren't given here. A pair of members is compared in the methods that have both. The methods disagree on it if two put it in opposite orders, each by more than any stated margin, and it's otherwise too close to tell if one is within that margin. Signs are counted likewise. A percentage is null where the mean size is within the margin. Agreement between methods doesn't show that they're right.", "quantities": [{"quantity": "the energy of Ir(solid) + 2 H2O(g) + 5 CH4(g) + 6 HF(g) → Ir(CF3C(O)CC(CF3)O)* + 15 H2(g), in eV", "methods_and_checks": ["Plane-wave PAW DFT. rev-vdW-DF2 made the structures and vibrations, from starts that learned potentials proposed, and r²SCAN+rVV10, optB88-vdW and RPBE are single points on those structures. optB88-vdW is close kin to rev-vdW-DF2, so their agreement shows little, and RPBE has no dispersion, so it binds large fragments too weakly. A star marks what is adsorbed. Each fragment is alone in its cell on a clean face, where a film that grows is crowded and rough. Energies are electronic, with no zero-point energy unless they say so. Against 9 binding energies of H, O and small molecules on Ru, Rh and Ir, derived from measurements, the mean absolute error was 0.33 eV (29% of the mean size) in rev-vdW-DF2, 0.49 (43%) in r²SCAN+rVV10, 0.33 (29%) in optB88-vdW and 0.29 (25%) in RPBE. In rev-vdW-DF2, all of them were too strong. RPBE's error is mostly that of NH₃ and two alkanes, which it binds too weakly or not at all. In rev-vdW-DF2, 7 differences between them of over 0.2 eV (0.61 on average) were 25% off, and 100% had the right sign. So rev-vdW-DF2 missed our pass mark (0.2 eV and 25%, with differences under 50% off and 85% right in sign). Trends between faces are barely tested. No measured case had a halogen, a precursor or a large ligand, or was on Mo or a compound. In all 26 whole reactions that were checked against tabulated enthalpies (of metal halides, carbonyls and RuO₄), all four methods put the way from the gaseous precursor to the film too far uphill, by a mean 1.6 to 1.9 eV a molecule (47% to 57% of the mean size). Their spread doesn't show this error, and how it's shared among the steps is unknown."], "members": [{"member": "Ir(100)", "rev-vdW-DF2": 9.15, "r²SCAN+rVV10": 9.47, "optB88-vdW": 8.8, "RPBE": 12.34}, {"member": "Ir(111)", "rev-vdW-DF2": 10.43, "r²SCAN+rVV10": 10.78, "optB88-vdW": 10.1, "RPBE": 13.71}, {"member": "Ir(211)", "rev-vdW-DF2": 8.76, "r²SCAN+rVV10": 9.19, "optB88-vdW": 8.42, "RPBE": 11.6}], "agreement": {"margin": 0.05, "all methods but RPBE": {"on_each_member's_sign": {"agree": 3, "disagree": 0}, "on_each_pair's_order": {"agree": 3, "disagree": 0}}, "all methods": {"on_each_member's_sign": {"agree": 3, "disagree": 0}, "on_each_pair's_order": {"agree": 3, "disagree": 0}}, "r²SCAN+rVV10 against rev-vdW-DF2": {"on_each_member's_sign": {"agree": 3, "disagree": 0}, "on_each_pair's_order": {"agree": 3, "disagree": 0}, "mean_difference": 0.367, "mean_absolute_difference_as_percent_of_the_mean_size": 3.9, "mean_absolute_difference_in_changes_between_members_as_percent_of_their_mean_size": 6.6}, "optB88-vdW against rev-vdW-DF2": {"on_each_member's_sign": {"agree": 3, "disagree": 0}, "on_each_pair's_order": {"agree": 3, "disagree": 0}, "mean_difference": -0.34, "mean_absolute_difference_as_percent_of_the_mean_size": 3.6, "mean_absolute_difference_in_changes_between_members_as_percent_of_their_mean_size": 1.2}, "RPBE against rev-vdW-DF2": {"on_each_member's_sign": {"agree": 3, "disagree": 0}, "on_each_pair's_order": {"agree": 3, "disagree": 0}, "mean_difference": 3.1, "mean_absolute_difference_as_percent_of_the_mean_size": 32.9, "mean_absolute_difference_in_changes_between_members_as_percent_of_their_mean_size": 26.3}}}]}